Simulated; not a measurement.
{"conductor": "W (bcc)", "grain_boundary": "asymmetric 52.2° boundary (3 -4 0)/(2 -11 10) (Σ75)", "guest": "O", "series": ["One O atom in each repeat of the asymmetric 52.2° boundary (3 -4 0)/(2 -11 10) (Σ75) of W (bcc)"], "method_of_the_energies": "Plane-wave PAW DFT in our DFT code, at 0 K, without vibrations or spin–orbit coupling. The periodic cell has 294 atoms, and two boundaries about 16 Å apart, which an inversion makes alike. r²SCAN relaxed its atoms (to 0.015 eV/Å, on a coarser mesh, and without the program's test for saddles) and its third vector. The energies are single points on a mesh of 14 k-points in the whole zone, in a single layer along the normal, with a Gaussian smearing of 0.15 eV extrapolated to none, and with the search for lower electronic states on. Those in PBEsol and RPBE are on r²SCAN's structures, scaled evenly to each method's own bulk volume. The plane waves fade out smoothly around 540 eV in r²SCAN, 510 eV in PBEsol and 510 eV in RPBE. The segregation energy is the cost of moving the guest to the boundary from the perfect crystal, so a negative one favours the boundary. In the perfect crystal the guest has the lowest of 4 forms that r²SCAN relaxed, in holes that a learned potential proposed or in an atom's place. That cell is fixed, and has 144 sites and 64 k-points. Any of the host's atoms that are gained or lost count at the bulk's energy. The clean boundary has the same cutoffs and k-points.", "method_of_the_resistance": "Landauer transmission at zero bias between two semi-infinite perfect crystals, from plane-wave PAW DFT in our DFT code, in r²SCAN, PBEsol and LAK (the meta-GGA of Lebeda, Aschebrock and Kümmel), all on one structure. The junction's potential comes from a slab of 430 atoms, with about 15 Å or more of each crystal, k-points that span 38 Å or more, a Gaussian smearing of 0.1 eV and no search for lower electronic states. Each crystal's potential comes from a bulk run of its own. The plane waves fade out smoothly around 540 eV in r²SCAN, 510 eV in PBEsol and 570 eV in LAK. The conductance per area, G, is averaged over the electrons' energies at 300 K, with the atoms at rest, and is summed over 32 inequivalent k-points in r²SCAN, on a fixed mesh of 10×6. With G₁ and G₂ the perfect crystals' ballistic conductances, the specific resistance is 1/G − (1/G₁ + 1/G₂)/2, a formula that takes the arriving electrons' directions to be randomised. 1 fΩ m² is 10⁻¹⁵ Ω m². The junction is one boundary of the periodic cell, cut midway to the next on each side, and not relaxed again. The program's second, refined self-consistent run was left out.", "structure_found_by": "The clean boundary is the lowest that r²SCAN relaxed after a search on learned potentials. The learned potential PET-MAD relaxed one O atom in each of 248 of the boundary's holes, which gave 117 unlike sites that lie within 4 Å of its plane and beside a disturbed atom. This series takes that potential's three lowest, and others spread evenly over its ranks. This one was number 15 from the lowest, and r²SCAN relaxed it, with no annealing. The guests repeat with the cell.", "tests": "For three lone O and C atoms at such boundaries in Ru and Cu, finer meshes at the boundary changed the segregation energy by at most 0.025 eV (2.5%). A finer sum over k-points, with 15 Å of each crystal in place of 11, changed the added resistance by at most 3% of itself. Thicker grains weren't tested with a guest. Without one, grains about 1.7 times as thick changed the resistance by 7% in MoSi2, by 4% in Cu and by under 2% in seven other conductors. On 15 ordered grain boundaries in 11 conductors, 25 Å of each crystal in the slab changed the resistance by at most 0.5%. As a second code, SIESTA with TBtrans repeated 21 of our smaller general boundaries and faults in PBEsol, on the same structures and by the same formula. Of those, 9 had guests, and all were drawn at random. Our DFT code's whole resistance differed from SIESTA's by a median 0.9%, and by at most 19%.", "lab_check": "We found no usable measurement of what a known amount of an impurity adds to a boundary's resistance. On elemental metals' clean boundaries this method missed its lab check, as in earlier studies, since real polycrystals resisted up to several times as much. These energies haven't been compared with measurements.", "geometry": {"chosen": "At random, from the boundaries with unlike planes on the two sides that fit a small periodic cell, are turned by over 15° and lie over 10° from a symmetric one, leaving out those near Σ3 to Σ11. It stands for a general boundary, but isn't a draw from a real film's.", "lower grain": {"plane": "(3 -4 0)", "along_x": "[0 0 -1]"}, "upper grain": {"plane": "(2 -11 10)", "along_x": "[-1 -2 -2]"}, "disorientation_deg": 52.2, "that_smallest_equivalent_rotation's_axis_from_the_boundary's_normal_deg": 90, "sigma": 75, "largest_strain_of_either_grain_in_the_plane_percent": 0.0, "r²SCAN_lattice_constants_A": [3.169, 3.169, 3.169]}, "guests_per_nm2": 0.66, "segregation_energy_eV": {"r²SCAN": -2.65, "PBEsol": -2.52, "RPBE": -2.43}, "resistance": {"r²SCAN": {"specific_resistance_fOhm_m2": 1.63, "conductance_per_fOhm_m2": 0.3499, "perfect_crystal's_ballistic_conductance_per_fOhm_m2": {"lower grain": 0.812, "upper grain": 0.82}, "percent_of_channels_reflected": {"lower grain": 56.9, "upper grain": 57.3}, "percent_that_must_reflect_for_want_of_a_channel_at_the_same_wavevector_of_this_cell": {"lower grain": 9.0, "upper grain": 9.0}, "change_in_the_resistance_on_every_other_k_point_percent": 0.2}, "PBEsol": {"specific_resistance_fOhm_m2": 1.49, "conductance_per_fOhm_m2": 0.3832, "perfect_crystal's_ballistic_conductance_per_fOhm_m2": {"lower grain": 0.887, "upper grain": 0.899}, "percent_of_channels_reflected": {"lower grain": 56.8, "upper grain": 57.4}, "percent_that_must_reflect_for_want_of_a_channel_at_the_same_wavevector_of_this_cell": {"lower grain": 8.0, "upper grain": 9.0}, "change_in_the_resistance_on_every_other_k_point_percent": 0.9}, "LAK": {"specific_resistance_fOhm_m2": 1.97, "conductance_per_fOhm_m2": 0.296, "perfect_crystal's_ballistic_conductance_per_fOhm_m2": {"lower grain": 0.711, "upper grain": 0.707}, "percent_of_channels_reflected": {"lower grain": 58.3, "upper grain": 58.1}, "percent_that_must_reflect_for_want_of_a_channel_at_the_same_wavevector_of_this_cell": {"lower grain": 9.0, "upper grain": 9.0}, "change_in_the_resistance_on_every_other_k_point_percent": -1.4}, "PBEsol+SOC": {"no_result": "It ran out of memory."}}, "its_range_across_methods_as_percent_of_their_mean": 28.1, "resistivity_that_one_such_boundary_across_a_line_every_10_nm_would_add_uOhm_cm": {"r²SCAN": 16.3, "PBEsol": 14.9, "LAK": 19.7}, "the_clean_boundary": {"r²SCAN_energy_J_m2": 2.64, "specific_resistance_fOhm_m2": {"r²SCAN": 1.63, "PBEsol": 1.48, "LAK": 2.01}}, "added_resistance": {"fOhm_m2": {"r²SCAN": 0.006, "PBEsol": 0.013, "LAK": -0.038}, "as_percent_of_the_clean": {"r²SCAN": 0.4, "PBEsol": 0.9, "LAK": -1.9}, "agreement": "It's within our margin of 1.5% in some of the methods.", "fOhm_m2_on_every_other_k_point": {"r²SCAN": 0.03, "PBEsol": 0.016, "LAK": 0.032}}, "the_boundary": {"about": "In r²SCAN, against the perfect crystal with as many atoms. An atom is disturbed if its dozen or so nearest neighbours lie, as a root mean square, over 0.27 Å from their places on either side. Those counts, the distances and the holes are of the host's atoms alone. A guest's neighbours reach to 1.25 times its shortest bond to another element, allowing for the atoms' sizes.", "guests": [{"height_over_the_boundary's_plane_A": 0.8, "neighbours_A": [["W", 2.05], ["W", 2.09], ["W", 2.15], ["W", 2.21], ["W", 2.21]], "Voronoi_volume_A3": 12.0, "Bader_charge_e": -1.3}], "the_guest_in_the_bulk": {"sort": "an added atom", "neighbours_A": [["W", 1.95], ["W", 1.95], ["W", 1.96], ["W", 1.96]], "Voronoi_volume_A3": 10.2, "Bader_charge_e": -1.31}, "farthest_that_a_host_atom_moved_A": 0.4, "with_the_guests": {"repeat's_area_A2": 150.6, "excess_volume_A3_per_A2": 0.31, "disturbed_atoms_per_nm2": 31.2, "thickness_of_their_layer_A": 5.3, "change_in_pairs_within_3.83_A_per_nm2": {"W–W": -10.0}, "shortest_distances_A": {"W–W": {"here": 2.44, "in_the_bulk": 2.74}}, "roomiest_hole's_distance_to_its_atoms_A": {"here": 2.33, "in_the_bulk": 1.77}}, "clean": {"repeat's_area_A2": 150.6, "excess_volume_A3_per_A2": 0.27, "disturbed_atoms_per_nm2": 31.2, "thickness_of_their_layer_A": 5.3, "change_in_pairs_within_3.83_A_per_nm2": {"W–W": -8.0}, "shortest_distances_A": {"W–W": {"here": 2.43, "in_the_bulk": 2.74}}, "roomiest_hole's_distance_to_its_atoms_A": {"here": 2.26, "in_the_bulk": 1.77}}}, "structure": {"repeat_in_the_plane_A": [[9.507, 0.0, 0.0], [-3.169, 15.8449, 0.0]], "lower_crystal": {"fills_the_heights_below_A": 0.0, "vectors_A": [[-3.169, 0.0, 0.0], [0.0, -15.8449, 0.0], [1.5845, -2.2183, 0.3169]], "atoms_A": [["W", 2.377, 9.032, -0.158]]}, "atoms_between_A": [["W", 3.975, 6.814, 0.154], ["W", 0.807, 6.814, 0.161], ["W", 7.145, 6.814, 0.163], ["W", 2.403, 4.591, 0.46], ["W", 5.574, 4.589, 0.465], ["W", -0.764, 4.588, 0.47], ["W", 3.984, 2.362, 0.763], ["W", 0.811, 2.359, 0.766], ["W", 7.149, 2.362, 0.768], ["W", 2.376, 0.159, 1.115], ["W", 8.707, 0.157, 1.122], ["W", 5.542, 0.156, 1.129], ["W", 0.761, 13.808, 1.442], ["W", -2.41, 13.805, 1.445], ["W", 3.927, 13.8, 1.454], ["W", -0.834, 11.578, 1.743], ["W", 5.503, 11.584, 1.75], ["W", 2.341, 11.582, 1.752], ["W", 7.108, 9.34, 2.044], ["W", 0.785, 9.338, 2.044], ["W", 3.951, 9.337, 2.055], ["W", 2.404, 7.115, 2.389], ["W", 5.576, 7.127, 2.391], ["W", -0.767, 7.117, 2.392], ["W", 0.838, 4.916, 2.665], ["W", 4.011, 4.926, 2.666], ["W", 7.183, 4.923, 2.679], ["W", 2.422, 2.681, 2.946], ["W", 5.589, 2.681, 2.968], ["W", 8.74, 2.673, 2.968], ["W", 0.759, 0.46, 3.363], ["W", 7.089, 0.459, 3.381], ["W", 3.939, 0.463, 3.384], ["W", -0.857, 14.136, 3.682], ["W", 5.475, 14.136, 3.694], ["W", 2.305, 14.145, 3.708], ["W", 0.717, 11.924, 3.917], ["W", 7.053, 11.924, 3.937], ["W", 3.889, 11.9, 3.952], ["W", -0.838, 9.634, 4.179], ["W", 2.386, 9.628, 4.233], ["W", 5.51, 9.66, 4.252], ["W", 4.034, 7.424, 4.643], ["W", 0.843, 7.399, 4.646], ["W", 7.193, 7.404, 4.683], ["W", 5.667, 5.241, 4.9], ["W", 2.493, 5.22, 4.905], ["W", -0.68, 5.218, 4.93], ["W", 0.916, 2.997, 5.042], ["W", 4.081, 3.007, 5.063], ["W", 7.226, 2.994, 5.099], ["W", 2.25, 0.783, 5.625], ["W", 8.552, 0.735, 5.694], ["W", 5.404, 0.759, 5.832], ["W", 3.752, 14.417, 6.01], ["W", -2.534, 14.485, 6.019], ["W", 0.604, 14.454, 6.023], ["W", 2.194, 12.179, 6.095], ["W", -0.97, 12.238, 6.11], ["W", 5.392, 12.27, 6.127], ["W", 0.662, 9.962, 6.195], ["W", 7.076, 9.922, 6.308], ["W", 3.959, 9.942, 6.479], ["W", 2.513, 7.714, 6.831], ["W", 5.795, 7.746, 6.984], ["W", 4.208, 5.393, 7.115], ["W", -0.469, 2.96, 7.137], ["W", 1.014, 5.286, 7.17], ["W", 2.756, 3.026, 7.181], ["W", -0.524, 7.677, 7.232], ["W", 7.422, 5.5, 7.239], ["W", 5.88, 3.275, 7.245], ["W", 1.85, 9.914, 8.327], ["W", -0.882, 10.497, 8.35], ["W", 3.423, 12.113, 8.396], ["W", 6.008, 11.201, 8.396], ["W", 0.696, 12.746, 8.415], ["W", 4.969, 14.295, 8.446], ["W", -1.945, 13.45, 8.446], ["W", 2.244, 14.988, 8.506], ["W", -0.414, 15.775, 8.509], ["O", 3.437, 6.91, 8.528], ["W", 0.102, 0.67, 8.687], ["W", 6.935, 1.345, 8.893], ["W", 4.26, 2.031, 9.152], ["W", 1.474, 2.904, 9.347], ["W", 8.339, 3.723, 9.42], ["W", 5.714, 4.398, 9.538], ["W", 3.024, 5.069, 9.552], ["W", 0.407, 5.885, 9.672], ["W", 7.343, 6.642, 9.704], ["W", 4.871, 7.332, 9.927], ["W", 2.169, 7.958, 10.008], ["W", -0.414, 8.74, 10.156], ["W", 6.445, 9.463, 10.251], ["W", 3.833, 10.248, 10.338], ["W", 1.179, 11.056, 10.54], ["W", -1.459, 11.764, 10.595], ["W", 5.408, 12.513, 10.637], ["W", 2.761, 13.274, 10.708], ["W", 0.101, 13.998, 10.756], ["W", -2.539, 14.734, 10.826], ["W", 4.323, 15.472, 10.927], ["W", 4.824, 0.318, 11.062], ["W", 2.162, 1.057, 11.197], ["W", 9.007, 1.804, 11.314], ["W", 6.359, 2.536, 11.435], ["W", 3.695, 3.273, 11.565], ["W", 1.047, 4.032, 11.704], ["W", 7.914, 4.78, 11.802], ["W", 5.281, 5.527, 11.878], ["W", 2.649, 6.229, 12.014], ["W", 0.029, 6.979, 12.126], ["W", 6.934, 7.727, 12.234], ["W", 4.282, 8.458, 12.31], ["W", 1.654, 9.196, 12.436], ["W", -0.978, 9.956, 12.555], ["W", 5.9, 10.694, 12.64], ["W", 3.277, 11.446, 12.738], ["W", 0.625, 12.203, 12.851], ["W", -2.023, 12.946, 12.928], ["W", 4.844, 13.677, 13.017], ["W", 2.195, 14.409, 13.117], ["W", -0.454, 15.146, 13.215], ["W", 0.066, 0.031, 13.315], ["W", 6.922, 0.759, 13.427], ["W", 4.276, 1.497, 13.548], ["W", 1.619, 2.231, 13.664], ["W", 8.476, 2.965, 13.774], ["W", 5.835, 3.703, 13.889], ["W", 3.201, 4.447, 13.997], ["W", 0.554, 5.186, 14.11], ["W", 7.42, 5.927, 14.217], ["W", 4.789, 6.671, 14.319], ["W", 2.161, 7.411, 14.43], ["W", -0.469, 8.153, 14.538], ["W", 6.391, 8.901, 14.633], ["W", 3.765, 9.648, 14.733], ["W", 1.133, 10.392, 14.841], ["W", -1.508, 11.137, 14.943], ["W", 5.362, 11.882, 15.046], ["W", 2.724, 12.62, 15.147], ["W", 0.081, 13.361, 15.252], ["W", -2.565, 14.098, 15.356], ["W", 4.298, 14.832, 15.46], ["W", 1.653, 15.565, 15.569], ["W", 2.176, 0.453, 15.678]], "upper_crystal": {"fills_the_heights_above_A": 15.733, "vectors_A": [[-9.507, 0.0, 0.0], [3.169, -15.8449, 0.0], [-2.6408, 0.7394, 0.1056]], "atoms_A": [["W", 9.036, 1.19, 15.786]]}}, "run_times": ["relaxations of the guest in the boundary's holes, on the learned potential PET-MAD (294 atoms): 1,053 s on 32 vCPUs (AMD EPYC).", "r²SCAN relaxation of the boundary with its guest, in our DFT code (294 atoms): 1,418 s on 32 vCPUs (AMD EPYC 9755).", "r²SCAN single points of the grains' perfect crystals, in our DFT code (1 atoms): 8 s on 16 vCPUs (AMD EPYC).", "r²SCAN relaxation of the clean boundary, in our DFT code (292 atoms): 333 s on 32 vCPUs (Intel Xeon).", "relaxations of the guest in the perfect crystal's holes, on the learned potential PET-MAD (145 atoms): 71 s on 32 vCPUs (AMD EPYC).", "r²SCAN relaxation of the guest in the perfect crystal, in our DFT code, 4 runs (144 to 145 atoms): 389 to 1,197 s each on 16 vCPUs (AMD EPYC, AMD EPYC 9755, Intel Xeon 6975P-C).", "r²SCAN single point of the perfect supercell, in our DFT code (144 atoms): 247 s on 16 vCPUs (Intel Xeon).", "r²SCAN single point of the guest in the perfect crystal, in our DFT code (145 atoms): 95 s on one H100.", "r²SCAN single point of the perfect supercell, in our DFT code (144 atoms): 69 s on one H100.", "PBEsol relaxation of the bulk, in our DFT code (1 atoms): 9 s on one H200.", "PBEsol single point of the guest in the perfect crystal, in our DFT code (145 atoms): 57 s on one H100.", "PBEsol single point of the perfect supercell, in our DFT code (144 atoms): 40 s on one H100.", "RPBE relaxation of the bulk, in our DFT code (1 atoms): 7 s on one H200.", "RPBE single point of the guest in the perfect crystal, in our DFT code (145 atoms): 58 s on one H100.", "RPBE single point of the perfect supercell, in our DFT code (144 atoms): 38 s on one H100.", "r²SCAN single point of the bicrystal with its guests, in our DFT code (294 atoms): 168 s on one H100.", "r²SCAN single points of the grains' perfect crystals, in our DFT code (1 atoms): 14 s on one H100.", "PBEsol single point of the bicrystal with its guests, in our DFT code (294 atoms): 96 s on one H100.", "PBEsol single points of the grains' perfect crystals, in our DFT code (1 atoms): 24 s on one H100.", "RPBE single point of the bicrystal with its guests, in our DFT code (294 atoms): 101 s on one H100.", "RPBE single points of the grains' perfect crystals, in our DFT code (1 atoms): 13 s on one H100.", "r²SCAN single point of the bicrystal, in our DFT code (292 atoms): 171 s on one H100.", "PBEsol single point of the bicrystal, in our DFT code (292 atoms): 103 s on one H100.", "RPBE single point of the bicrystal, in our DFT code (292 atoms): 94 s on one H100.", "r²SCAN transmission in our DFT code, 2 runs (429 to 430 atoms): 804 to 816 s each on one H100.", "PBEsol transmission in our DFT code, 2 runs (429 to 430 atoms): 771 to 776 s each on one H100.", "LAK transmission in our DFT code, 2 runs (429 to 430 atoms): 926 to 934 s each on one H100.", "transmission in our DFT code, with no result as it ran out of memory, 4 runs: 33 to 51 s each on one H100.", "PBEsol+SOC transmission in our DFT code, in which at least one calculation stopped for want of memory, 4 runs: 713 to 2,347 s each on 32 vCPUs (AMD EPYC, Intel Xeon).", "r²SCAN relaxation of the boundary with its guests taken out again, in our DFT code (292 atoms): 275 s on 32 vCPUs (AMD EPYC)."]}